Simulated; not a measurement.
{"formula": "LaMg5Ni2", "space_group": "Immm", "property": "Bader charges", "method": {"name": "r²SCAN, with Bader's analysis of the density", "program": "our DFT code", "known_error": "In our tests on over 100 crystals, our DFT code's and VASP's mean charges of an element differed by 0.01 e in the median, and by about 0.3 e at most, in perchlorates, where our DFT code's match a calculation with all the electrons."}, "notes": ["Sites are numbered by element in the order of the structure's list, and are given only where an element's atoms differ by 0.05 e or more.", "A Bader charge is not an oxidation state: in a salt it's usually smaller, and in an alloy it also counts how the atoms share the space.", "Our own script averages the atoms' charges, and gives any maximum of the density on a bond between two like atoms of a non-metal or metalloid to those atoms.", "Electrons between the atoms, as in an electride, count as an atom's unless the density has a maximum there."], "values": {"mean_charges_e": {"La": 1.32, "Mg": 1.14, "Ni": -3.5}, "charges_of_unlike_sites_e": {"Mg1": 1.03, "Mg2": 1.16}, "mean_basin_volumes_Å3": {"La": 25.8, "Mg": 10.7, "Ni": 43.1}}, "structure": {"cell": {"a": 4.149, "b": 8.147, "c": 9.787}, "sites": [["La", "2a", 0, 0, 0], ["Mg", "2d", 0.5, 0, 0.5], ["Mg", "8l", 0, 0.1836, 0.3353], ["Ni", "4j", 0.5, 0, 0.2311]], "relaxed_in": "r²SCAN", "starting_structure": "a calculated one from the Alexandria database"}, "ground_state": {"method": "r²SCAN", "program": "our DFT code", "energy_above_hull_meV_per_atom": 39, "magnetic_order": "none"}, "run_times": {"this_property": ["Our DFT code, r²SCAN single point with Bader charges (8 atoms, 576 k-points): 29 s on 4 vCPUs (AMD EPYC)."]}}